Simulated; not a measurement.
{"formula": "VSb2", "space_group": "Fddd", "property": "plasma frequency and Fermi velocity", "method": {"name": "r²SCAN", "program": "The DFT code and BoltzTraP2 26.3.1", "known_error": "In our tests on 28 metals, its plasma frequencies missed the measured ones by 13% in the median and were mostly too high, most of all in the magnets Fe and FeSn, at 1.7 and 2.6 times the measured."}, "notes": ["BoltzTraP2 interpolated the bands from 1066 irreducible k-points. The sums over the Fermi surface are at 300 K, without spin–orbit coupling. The plasma frequency is Drude's, unscreened. All electrons are taken to have one mean free path λ, which isn't calculated. Correlations that make electrons heavier are left out.", "These are the figures of the magnetic order that is given, and can change much with that order.", "The remaining notes are on the crystal's structure and ground state.", "r²SCAN can give a metal moments that are too large, or that the real one lacks, and can choose the wrong order.", "r²SCAN's large moments on V made several metals' volumes over 5% too large in our tests."], "caution": "The crystal's structure or ground state is in some doubt; see the notes after the results.", "structure": {"origin_choice": 2, "cell": {"a": 5.413, "b": 9.929, "c": 18.609}, "sites": [["V", "16g", 0.125, 0.125, 0.2484], ["Sb", "16f", 0.125, 0.2964, 0.125], ["Sb", "16g", 0.125, 0.125, 0.5471]], "relaxed_in": "r²SCAN", "starting_structure": "a calculated one from the Open Quantum Materials Database"}, "values": {"plasma_frequency_eV": 1.37, "rms_fermi_velocity_1e5_m_per_s": 2.14, "resistivity_times_mean_free_path_1e-16_ohm_m2": 62.3, "lowest_plasma_frequency_eV": 0.71, "highest_plasma_frequency_eV": 1.7, "resistivity_times_mean_free_path_along_best_axis_1e-16_ohm_m2": 42.0, "resistivity_times_mean_free_path_along_worst_axis_1e-16_ohm_m2": 194}, "ground_state": {"method": "r²SCAN", "program": "dft", "energy_above_hull_meV_per_atom": 148, "magnetic_order": "antiferromagnetic"}, "notes_on_the_results": {"notes": ["The plasma frequency is 1.70 eV along b, 1.49 along a and 0.71 along c, with a root mean square of 1.37. On their own k-mesh, these sums have 0.33 states per eV and atom at the Fermi level.", "The resistivity times λ is 42.0 × 10⁻¹⁶ Ω m² along b, 52.1 along a and 194 along c, with a harmonic mean of 62.3.", "The remaining notes are on the crystal's structure and ground state.", "Another structure of this formula, one built by analogy with a form of CrSb₂, in space group Pnnm, lies 93 meV per atom below the crystal.", "Another structure of this formula, a measured one (COD 8100157) in space group I4/mcm, lies 43 meV per atom below the crystal."]}, "run_times": {"this_property": ["r²SCAN single point with band energies, 8 runs (12 atoms, 384 k-points, spin-polarised): from 19 s (bands at 65 k-points) to 4.0 min (bands at 320 k-points) on 16 vCPUs, summing to 17 min.", "BoltzTraP2, band interpolation and Boltzmann transport, 4 runs (12 atoms): from 3 s (12 bands, 65 irreducible k-points) to 8 s (14 bands, 1,066 irreducible k-points) on 4 vCPUs (AMD EPYC), summing to 18 s.", "Together these used 4.6 vCPU-hours."]}}